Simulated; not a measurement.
{"material": "amorphous Ti₅₉Al₂₉Ta₁₂ oxide", "nominal_atomic_percent": {"Al": 9.95, "O": 65.69, "Ta": 4.12, "Ti": 20.24}, "how_its_cells_were_made": "The learned potential PET-MAD-S 1.6 cooled 6 melts of about 100 atoms (starting temperature 3000 to 3300 K) at 65 to 72 K/ps, with its pressure corrected to DFT's, to 45% of their starting temperature, and then to 300 K in a few ps. VASP, in r²SCAN+rVV10 without spin, then relaxed each glass's atoms and volume at 0 K. Springs kept the hot anions from pairing. So fast a quench leaves more disorder than a real glass has, and the composition may really crystallise or unmix.", "cell": "Number 6 of 6. One cell's values scatter about the glass's.", "atoms_in_the_cell": {"Al": 10, "O": 65, "Ta": 4, "Ti": 20}, "structure": {"method": "A learned potential's quench, last relaxed in r²SCAN+rVV10 by our DFT code.", "cubic_cell_side_angstrom": 10.417, "positions_angstrom": {"Al": [[6.92, 0.39, 1.88], [0.16, 8.61, 8.56], [2.58, 3.71, 3.64], [8.42, 5.93, 7.81], [0.49, 10.38, 6.29], [0.62, 7.95, 3.96], [9.33, 6.33, 2.17], [3.43, 9.68, 5.46], [2.08, 5.96, 1.96], [5.54, 4.56, 9.12]], "O": [[7.71, 4.51, 6.89], [3.62, 3.26, 5.09], [8.83, 8.08, 1.66], [1.6, 2.11, 3.91], [9.61, 6.45, 6.52], [3.48, 8.9, 9.84], [8.79, 2.92, 0.64], [4.49, 5.99, 9.12], [1.16, 4.31, 4.76], [8.36, 2.27, 5.42], [6.42, 4.11, 2.26], [1.43, 7.06, 5.23], [6.75, 3.5, 9.96], [6.03, 6.8, 2.84], [4.4, 7.75, 7.39], [2.35, 2.75, 7.97], [5.37, 5.91, 4.98], [0.07, 9.34, 10.2], [0.55, 1.17, 1.73], [3.15, 10.25, 1.89], [1.88, 6.11, 0.22], [9.47, 1.88, 8.81], [9.68, 9.23, 7.05], [0.61, 1.71, 6.62], [3.44, 7.48, 1.98], [0.61, 6.67, 2.7], [10.06, 3.91, 6.51], [6.12, 3.62, 4.9], [9.38, 8.15, 4.46], [7.7, 6.04, 1.13], [1.48, 7.39, 8.41], [5.64, 1.41, 6.0], [7.0, 1.72, 8.09], [1.38, 9.9, 7.83], [1.2, 5.0, 8.06], [9.36, 4.62, 8.91], [3.85, 10.22, 7.03], [8.43, 5.64, 3.61], [7.48, 9.68, 5.5], [1.65, 4.08, 2.08], [5.89, 9.34, 1.92], [4.28, 3.7, 10.33], [9.91, 5.1, 0.93], [10.01, 0.63, 4.73], [3.22, 5.43, 3.33], [7.29, 7.29, 7.16], [3.67, 0.57, 4.28], [0.71, 9.28, 2.71], [4.35, 1.23, 8.97], [6.45, 1.26, 3.44], [8.16, 0.21, 0.35], [6.07, 1.48, 0.8], [5.27, 3.86, 7.49], [8.44, 0.02, 2.75], [5.86, 7.78, 0.01], [4.05, 2.74, 2.67], [7.0, 5.75, 9.06], [9.52, 7.13, 9.05], [3.07, 5.55, 6.57], [2.2, 0.95, 10.06], [1.67, 9.71, 5.01], [1.04, 3.25, 10.06], [4.08, 8.34, 4.62], [6.18, 9.42, 8.37], [9.67, 3.11, 3.19]], "Ta": [[0.38, 3.07, 8.11], [10.32, 2.71, 4.98], [0.13, 3.06, 1.5], [1.86, 0.35, 3.15]], "Ti": [[5.92, 7.59, 8.45], [4.5, 4.56, 5.98], [4.97, 1.92, 4.37], [8.16, 4.71, 10.38], [4.36, 6.9, 3.7], [2.89, 2.55, 9.62], [5.5, 0.55, 7.72], [6.76, 5.12, 3.72], [8.1, 0.56, 4.47], [0.49, 5.9, 9.54], [7.89, 1.76, 9.78], [4.16, 8.89, 1.12], [6.93, 7.71, 1.43], [8.57, 8.19, 6.01], [2.89, 10.26, 8.79], [0.87, 5.64, 6.14], [9.75, 9.76, 1.3], [7.0, 3.01, 6.54], [5.3, 3.02, 1.34], [3.17, 6.66, 8.08]]}}, "density": {"method": "The volume that VASP's r²SCAN+rVV10 gave after the learned potential's quench.", "known_error": "It was 4% from the measured density (root mean square) in 45 oxide glasses and dense films.", "g_per_cm3": 4.39}, "thermal_conductivity": {"method": "Calculated by the harmonic theory of Allen and Feldman, in r²SCAN+rVV10 without spin, by our plane-wave PAW DFT code. That relaxed the cell's atoms again at its volume, to 0.003 eV/Å, and found its force constants by perturbation theory, at 500 eV and Γ. They were interpolated to 4×4×4 wavevectors, with the long-ranged forces of the Born charges. A mode's diffusivity sums its couplings to the others by the heat flux, and we gave that sum's delta function a Gaussian's standard deviation of 1.3 meV, which is four spacings of the lower half of the modes. The modes have Bose–Einstein statistics, and the structure is frozen at every temperature. Anharmonicity, the long free paths of sound waves, any electrons' heat and a film's interfaces are left out.", "known_error": "It usually reads low, and it failed its check on films. For about 55 bulk oxide glasses at room temperature, it gave a median 0.8 of the measured value, and 0.65 to 1.1 for eight in ten. About a quarter of those were measured as diffusivities, which we multiplied by our own heat capacities. For 19 oxide and nitride films the median was 0.8 too, but that range was 0.5 to 1.6, and it predicted the changes between one laboratory's films no better than assuming none. In–Zn and In–Ga–Zn oxides read 0.45 to 0.75, and no oxide of Hf or Zr could be checked. Other temperatures are nearly unchecked, and the cold values can be much lower still, as Si₃N₄'s was at 100 K.", "at_300_k_w_per_m_k": 1.12, "along_x_y_and_z_at_300_k_w_per_m_k": [1.1, 1.12, 1.13], "by_temperature_w_per_m_k": {"100 K": 0.471, "150 K": 0.708, "200 K": 0.887, "250 K": 1.02, "300 K": 1.12, "400 K": 1.24, "500 K": 1.31, "600 K": 1.36}}, "dielectric_response": {"method": "Perturbation theory in r²SCAN+rVV10 by our DFT code, on a shifted 2×2×2 mesh, with the ions' part from the harmonic modes at Γ. One soft mode can dominate that part in a cell.", "known_error": "These weren't themselves checked against measurements. In 356 oxide cells both constants were a median 2% above those of a method in VASP, whose static constant erred by about 25% against measured oxides. That one was 1.6 to 1.8 times too high for five of nine films with much La or Zr, and only 0.4 to 0.6 of the four highest measured constants, those of Nb₂O₅, SrTa₂O₆, LaLuO₃ and a bismuth borate.", "electronic_dielectric_constant": 4.54, "static_dielectric_constant": 19.0, "mean_born_charges_e": {"Al": 3.31, "O": -2.35, "Ta": 6.27, "Ti": 4.74}}, "run_times": ["r²SCAN+rVV10 relaxation, perturbation theory with a field and Allen–Feldman sums in our DFT code (99 atoms): 466 s on 16 vCPUs (AMD EPYC)."]}